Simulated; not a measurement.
{"formula": "Y4Rh9Ge5", "space_group": "R-3m", "property": "surface energy and work function", "of": {"face": "(1 0 -1 1)", "termination": "half a plane of Rh, with Y at 0.24 Å, Rh at 0.51 Å and Y at 0.70 Å beneath it as cut"}, "method": {"name": "r²SCAN on a slab", "program": "dft", "known_error": "In our r²SCAN tests, work functions were 0.2 eV too low on average and up to 0.7 (37 faces of 16 crystals), and five elements' mean surface energies within 21% of measurement; compounds' are untested."}, "notes": ["The surface stress is rough: in our test on one face of a metal, it went from 0.8 to 1.9 N/m with the mesh and the thickness.", "The cut leaves half of one plane on each side, and a face that ends in a whole plane can have very different values.", "The cut breaks 24.8 Y–Rh (3.07 to 3.45 Å), 12.4 Y–Ge (3.20 to 3.26 Å), 9.3 Rh–Rh (2.75 to 2.77 Å), 6.2 Rh–Ge (2.46 to 2.50 Å) and 4.7 Y–Y (3.45 to 3.48 Å) bonds per nm², for the two new faces together.", "The slab is bare and stoichiometric. A learned potential (PET-OMat) chose its cut and starting positions, from which r²SCAN relaxed it. A reconstruction may have been missed, and no other thickness was tried."], "values": {"surface_energy_J_per_m2": 1.81, "work_function_eV": 3.56, "tensile_surface_stress_averaged_over_directions_N_per_m": 1.5, "outer_atoms_move_out_from_slab_middle_A": {"Rh": -0.14}}, "structure": {"cell": {"a": 5.537, "c": 34.576}, "sites": [["Y", "6c", 0, 0, 0.3522], ["Y", "6c", 0, 0, 0.4497], ["Rh", "9d", 0.5, 0, 0.5], ["Rh", "18h", 0.1655, 0.8345, 0.7236], ["Ge", "3a", 0, 0, 0], ["Ge", "6c", 0, 0, 0.1112], ["Ge", "6c", 0, 0, 0.222]], "relaxed_in": "r²SCAN", "starting_structure": "a calculated one from the Materials Cloud three-dimensional crystals database, as copied in the data set Massive Atomic Diversity", "slab": {"atoms": 108, "thickness_A": 14.2, "surface_cell": {"a": 11.07, "b": 11.96, "gamma": 103.4}}}, "ground_state": {"method": "r²SCAN", "program": "dft", "energy_above_hull_meV_per_atom": 13, "magnetic_order": "none"}, "notes_on_the_results": {"notes": ["Another cut of this face gives 1.82 J/m², as the mean of its two sides.", "Another cut of this face gives 1.8 J/m², as the mean of its two sides."]}, "run_times": {"this_property": ["The learned potential PET-OMat, first guess at the structure, which DFT may not use (18 atoms): 8 s on 4 vCPUs (AMD EPYC).", "The learned potential PET-OMat, screening and relaxations of candidate slabs, 5 runs: from 74 s (at most 112 atoms, 1 face) to 7.8 min (at most 112 atoms, 13 faces) on 16 vCPUs (AMD EPYC), summing to 19 min.", "r²SCAN relaxation in a fixed cell, 7 runs (cell with vacuum): from 15 s (18 atoms, 49 k-points, 4 steps) to 15 min (108 atoms, 16 k-points, 10 steps) on 16 vCPUs (AMD EPYC), summing to 39 min.", "r²SCAN single point, 13 runs: from 13 s (18 atoms, 100 k-points, cell with vacuum) to 8.1 min (108 atoms, 25 k-points, cell with vacuum) on 16 vCPUs (AMD EPYC), summing to 39 min.", "Together these used 26 vCPU-hours.", "These runs were for 7 cuts of its faces together."]}}